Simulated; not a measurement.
{"formula": "Ga2Te2Se", "space_group": "Cc", "property": "infrared spectrum", "method": {"name": "r²SCAN+rVV10, from the harmonic vibrations at Γ and the Born charges, with the response to a field in r²SCAN", "program": "dft", "known_error": "In our tests of r²SCAN on 200 measured infrared and Raman lines of 41 crystals, half of the frequencies were within 1.6% and nine in ten within 7%, soft ones worst, but no intensity was compared with a measurement."}, "notes": ["By symmetry, the optical modes are 13A′ + 14A″, seen in both Raman and infrared spectra.", "Only a few kinds of bond are examined in naming a mode's motion, so it may also stretch others.", "The lines are at their harmonic, transverse frequencies. Stability away from Γ wasn't calculated. Intensities are areas, averaged over directions and for a mole of the formula as it's written. A relative one has the largest as 100. Brackets give the direction of the field that is absorbed. Only the main shares of the kinetic energy are given.", "The values leave out spin–orbit coupling.", "The remaining notes are on the crystal's structure and ground state.", "Without spin–orbit coupling, a narrow gap in r²SCAN+rVV10 of a compound of Sb, Te, Hg or Tl can be too wide as well as too narrow."], "caution": "Some of these results are doubtful; see the notes after them.", "values": {"infrared_active_lines": 27, "strongest_line_cm-1": 221, "its_intensity_km_per_mol": 127, "total_intensity_km_per_mol": 882, "highest_polar_longitudinal_frequency_cm-1": 258, "lines": [{"frequency_cm-1": 42, "symmetry": "A′ (⊥ b)", "relative_intensity": 5, "raman_active": true, "kinetic_energy": "Te 86%"}, {"frequency_cm-1": 47, "symmetry": "A″ (∥ b)", "relative_intensity": 0, "raman_active": true, "kinetic_energy": "Te 74%, Ga 17%"}, {"frequency_cm-1": 50, "symmetry": "A′ (⊥ b)", "relative_intensity": 2, "raman_active": true, "kinetic_energy": "Te 48%, Ga 34%, Se 19%"}, {"frequency_cm-1": 58, "symmetry": "A″ (∥ b)", "relative_intensity": 4, "raman_active": true, "kinetic_energy": "Te 70%, Ga 22%"}, {"frequency_cm-1": 66, "symmetry": "A″ (∥ b)", "relative_intensity": 0, "raman_active": true, "kinetic_energy": "Te 54%, Ga 35%"}, {"frequency_cm-1": 72, "symmetry": "A′ (⊥ b)", "relative_intensity": 0, "raman_active": true, "kinetic_energy": "Ga 46%, Te 29%, Se 25%"}, {"frequency_cm-1": 80, "symmetry": "A″ (∥ b)", "relative_intensity": 0, "raman_active": true, "kinetic_energy": "Te 55%, Ga 27%, Se 18%"}, {"frequency_cm-1": 82, "symmetry": "A′ (⊥ b)", "relative_intensity": 2, "raman_active": true, "kinetic_energy": "Te 58%, Ga 33%"}, {"frequency_cm-1": 90, "symmetry": "A′ (⊥ b)", "relative_intensity": 2, "raman_active": true, "kinetic_energy": "Te 39%, Se 33%, Ga 28%"}, {"frequency_cm-1": 91, "symmetry": "A″ (∥ b)", "relative_intensity": 0, "raman_active": true, "kinetic_energy": "Te 53%, Ga 36%"}, {"frequency_cm-1": 107, "symmetry": "A″ (∥ b)", "relative_intensity": 9, "raman_active": true, "kinetic_energy": "Se 44%, Ga 28%, Te 28%"}, {"frequency_cm-1": 123, "symmetry": "A′ (⊥ b)", "relative_intensity": 4, "raman_active": true, "kinetic_energy": "Te 56%, Se 36%"}, {"frequency_cm-1": 154, "symmetry": "A″ (∥ b)", "relative_intensity": 0, "raman_active": true, "kinetic_energy": "Te 74%, Se 19%"}, {"frequency_cm-1": 161, "symmetry": "A′ (⊥ b)", "relative_intensity": 13, "raman_active": true, "kinetic_energy": "Te 61%, Se 25%", "motion": "stretches Ga–Te"}, {"frequency_cm-1": 164, "symmetry": "A″ (∥ b)", "relative_intensity": 13, "raman_active": true, "kinetic_energy": "Te 44%, Se 33%, Ga 23%", "motion": "stretches Ga–Te"}, {"frequency_cm-1": 177, "symmetry": "A′ (⊥ b)", "relative_intensity": 65, "raman_active": true, "kinetic_energy": "Ga 54%, Te 45%", "motion": "stretches Ga–Te"}, {"frequency_cm-1": 186, "symmetry": "A′ (⊥ b)", "relative_intensity": 63, "raman_active": true, "kinetic_energy": "Ga 57%, Se 23%, Te 19%", "motion": "stretches Ga–Te"}, {"frequency_cm-1": 186, "symmetry": "A″ (∥ b)", "relative_intensity": 81, "raman_active": true, "kinetic_energy": "Ga 55%, Te 23%, Se 22%", "motion": "stretches Ga–Te"}, {"frequency_cm-1": 192, "symmetry": "A″ (∥ b)", "relative_intensity": 18, "raman_active": true, "kinetic_energy": "Ga 59%, Se 27%", "motion": "stretches Ga–Te and Ga–Se"}, {"frequency_cm-1": 206, "symmetry": "A′ (⊥ b)", "relative_intensity": 81, "raman_active": true, "kinetic_energy": "Ga 51%, Se 45%", "motion": "stretches Ga–Se"}, {"frequency_cm-1": 207, "symmetry": "A″ (∥ b)", "relative_intensity": 0, "raman_active": true, "kinetic_energy": "Ga 58%, Se 37%", "motion": "stretches Ga–Se"}, {"frequency_cm-1": 219, "symmetry": "A″ (∥ b)", "relative_intensity": 0, "raman_active": true, "kinetic_energy": "Ga 62%, Se 27%", "motion": "stretches Ga–Se and Ga–Te"}, {"frequency_cm-1": 221, "symmetry": "A′ (⊥ b)", "relative_intensity": 100, "raman_active": true, "kinetic_energy": "Ga 61%, Se 32%", "motion": "stretches Ga–Se"}, {"frequency_cm-1": 234, "symmetry": "A″ (∥ b)", "relative_intensity": 84, "raman_active": true, "kinetic_energy": "Ga 71%, Te 21%", "motion": "stretches Ga–Te"}, {"frequency_cm-1": 235, "symmetry": "A′ (⊥ b)", "relative_intensity": 71, "raman_active": true, "kinetic_energy": "Ga 65%, Te 23%", "motion": "stretches Ga–Te"}, {"frequency_cm-1": 244, "symmetry": "A″ (∥ b)", "relative_intensity": 14, "raman_active": true, "kinetic_energy": "Ga 70%, Te 20%", "motion": "stretches Ga–Te"}, {"frequency_cm-1": 248, "symmetry": "A′ (⊥ b)", "relative_intensity": 63, "raman_active": true, "kinetic_energy": "Ga 76%, Te 18%", "motion": "stretches Ga–Te"}]}, "structure": {"cell": {"a": 12.217, "b": 7.265, "c": 7.649, "beta": 120.12}, "sites": [["Ga", "4a", 0, 0.0576, 0], ["Ga", "4a", 0.1741, 0.4068, 0.5036], ["Te", "4a", 0.0266, 0.4117, 0.1082], ["Te", "4a", 0.2167, 0.0955, 0.6778], ["Se", "4a", 0.3695, 0.4128, 0.1265]], "relaxed_in": "r²SCAN+rVV10", "starting_structure": "a calculated one from the Open Quantum Materials Database"}, "ground_state": {"method": "r²SCAN+rVV10", "program": "dft", "energy_above_hull_meV_per_atom": 30, "magnetic_order": "none"}, "notes_on_the_results": {"notes": ["The second strongest line, at 234 cm⁻¹, is 84% as strong as the strongest, so a small error could make them change places.", "The Born charges, as means over directions and each element's atoms, are 2.57 for Ga, −1.53 for Te and −2.08 for Se. A line's dipole needn't follow from the mean Born charges, since their principal values run from −2.27 to −0.64 for Te and from −2.63 to −1.05 for Se.", "The remaining notes are on the crystal's structure and ground state.", "Another structure of this formula, one from OQMD in space group Cc too but with its atoms arranged differently, lies 15 meV per atom below the crystal."]}, "run_times": {"this_property": ["r²SCAN+rVV10 finite-difference Γ-point phonons with their ground state (10 atoms, 84 k-points): 3.5 min on 16 vCPUs (Intel Xeon).", "r²SCAN DFPT permittivity and Born charges with their ground state (10 atoms, 84 k-points, 288-point k-mesh for the density and further k-points of its own for the field's response): 3.4 min on 16 vCPUs (AMD EPYC).", "Together these used 1.8 vCPU-hours."]}}